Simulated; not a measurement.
{"formula": "MgZn7Se8", "space_group": "F-43m", "property": "a dopant's or impurity's charge states, levels and formation energy", "of": {"defect": "Ge on Zn's site", "site": ["Zn", "4b", 0.5, 0.5, 0.5]}, "series": ["Guests on Zn's site in MgZn7Se8 (F-43m)", "Ge on Zn's site in different crystals"], "results": {"r²SCAN": {"method": {"name": "r²SCAN supercell at one k-point, searched from several starting structures in PBEsol, corrected for its size, and set against HSE06's band edges, with the energies of the states that are stable or nearly so from a larger supercell of 128 atoms", "program": "VASP 6.6.1 for the supercells and the alignment of the band edges, and our DFT code for the host's permittivities, gap in HSE06 and competing phases, with our own scripts for the search, the relaxations and the size correction", "known_error": "As it's run here, against 16 measured levels of s and p elements on a site (12 in Si or Ge), this method was 0.09 eV off on average, or 7% of the gap (34% at worst), where guessing mid-gap is 31% off. That passed our mark. It gave no value for 2 more. The tests of the method as it's run here weren't blind: the calculation, and our rules for which values count, were refined after results on those cases had been seen, though nothing was fitted to them. Formation energies were checked only for 8 interstitial 3d metals in Si, and were 0.43 eV (16%) from measured ones on average, and mostly too low.", "formation_energies": "They are VASP's, all raised by 0.04 eV, which is our DFT code's difference from it on single points at a charge of +1, each with its own elements. That is because VASP's PAW files here are lighter."}, "values": {"host_band_gap_in_HSE06_eV": 2.5, "stable_charges": [2, 1, 0], "further_charges_may_be_stable": true, "transition_levels": [{"charges": "+2/+1", "above_valence_band_eV": 0.95, "below_conduction_band_eV": 1.55}, {"charges": "+1/0", "above_valence_band_eV": 1.29, "below_conduction_band_eV": 1.21}], "formation_energy_with_fermi_level_at_valence_band_top_eV": {"+2": -1.06, "+1": -0.11, "0": 1.18}, "formation_energy_with_fermi_level_in_mid_gap_eV": 1.14, "growth_for_these_energies": {"favours_the_defect": "most", "chemical_potentials_from_elements_at_0_K_eV": {"Ge": 0.0, "Zn": -1.18}, "in_equilibrium_with": ["the phases into which the crystal would decompose, in its place", "elemental Ge", "solid ZnSe from the Materials Project", "solid Mg₂GeSe₄ from the Materials Project", "solid MgSe from the Materials Project"]}, "unpaired_electrons": {"+2": 0, "+1": 1, "0": 0}, "capture_of_a_carrier": {"charge_before": 0, "captures": "hole", "zero_phonon_line_eV": 1.29, "relaxation_energy_eV": 0.36, "mean_phonon_energy_meV": 21, "huang_rhys_factor": 17.6, "classical_barrier_to_nonradiative_capture_eV": 0.59, "emission_peak_if_radiative_eV": 0.93, "emission_width_at_300_K_eV": 0.33}}, "bader_charges": {"method": "Bader's partition of r²SCAN's density in our DFT code, on VASP's structures and spins, in units of e. They are usually much smaller than formal charges.", "by_the_cell's_charge": {"+2": {"guest": 1.06, "atom_that_it_replaces": 0.84, "nearest_neighbours": [{"element": "Se", "count": 4, "mean_charge": -0.69, "in_the_perfect_crystal": -0.84}]}, "+1": {"guest": 0.83, "atom_that_it_replaces": 0.84, "nearest_neighbours": [{"element": "Se", "count": 4, "mean_charge": -0.74, "in_the_perfect_crystal": -0.84}]}, "0": {"guest": 0.73, "atom_that_it_replaces": 0.84, "nearest_neighbours": [{"element": "Se", "count": 4, "mean_charge": -0.82, "in_the_perfect_crystal": -0.84}]}}}, "second_code": {"method": "Our DFT code repeated the stable states in r²SCAN as single points on VASP's structures and spins, with its own PAW files and its own energies of the elements. It then searched each for a lower electronic state, with the spin free and the atoms held. The structures, the band edges, any change in a larger supercell and any hydrogen-like estimate are taken from the first calculation, so those aren't checked.", "levels_above_valence_band": {"(+2/+1)": {"VASP_eV": 0.95, "dft_eV": 0.96, "difference_as_percent_of_the_gap": 0.4}, "(+1/0)": {"VASP_eV": 1.29, "dft_eV": 1.31, "difference_as_percent_of_the_gap": 0.7}}, "formation_energy_from_the_elements_in_mid_gap": {"VASP_eV": 2.28, "dft_eV": 2.31, "difference_as_percent": 1.6}, "search_by_charge": {"+2": "It found no state more than 0.05 eV lower.", "+1": "It found no state more than 0.05 eV lower.", "0": "It found no state more than 0.05 eV lower."}}, "g0w0": {"method": "Our DFT code ran G₀W₀ from r²SCAN, without spin–orbit coupling, on the host's own cell, with a k-mesh of 2×2×2, and on the defect's closed shells, with the supercell's 64 sites and one k-point. A closed shell's quasiparticle gives the level with the atoms held, and our own code corrects that for the cell's size, taking its charge as a point. VASP's energy of the relaxation that follows is added where an electron leaves, and subtracted where one arrives. A level that takes several electrons at once is the mean of its steps. These levels weren't converged in the cell's size or checked against measurements, and a d or f level can depend strongly on the functional from which G₀W₀ starts.", "host's_gap_eV": 2.88, "levels": {"(+2/+1)": {"r²SCAN's_level_as_percent_of_HSE06's_gap": 38, "G₀W₀'s_level_above_its_valence_band_eV": 1.26, "as_percent_of_its_gap": 44, "steps": [{"from_charge": 2, "to_charge": 1, "G₀W₀'s_level_with_the_atoms_held_eV": 1.92, "r²SCAN's_relaxation_energy_eV": 0.59, "change_in_a_larger_supercell_eV": -0.07}]}, "(+1/0)": {"r²SCAN's_level_as_percent_of_HSE06's_gap": 52, "G₀W₀'s_level_above_its_valence_band_eV": 1.49, "as_percent_of_its_gap": 52, "steps": [{"from_charge": 0, "to_charge": 1, "G₀W₀'s_level_with_the_atoms_held_eV": 1.11, "r²SCAN's_relaxation_energy_eV": 0.36, "change_in_a_larger_supercell_eV": 0.02}]}}}}, "HSE06": {"method": {"name": "HSE06 supercell at one k-point, with the atoms relaxed from where r²SCAN left them after a search in PBEsol, and corrected for its size, with r²SCAN's changes of energy in a larger supercell of 128 atoms", "program": "Our DFT code, after the semilocal runs in VASP 6.6.1, with our own scripts for the search, the relaxations and the size correction", "known_error": "As it's run here, against 18 measured levels of s and p elements on a site (13 in Si or Ge), this method was 0.08 eV off on average, or 9% of the gap (36% at worst), and mostly too high, where guessing mid-gap is 32% off. That passed our mark. The tests of the method as it's run here weren't blind: the calculation, and our rules for which values count, were refined after results on those cases had been seen, though nothing was fitted to them."}, "values": {"host_band_gap_eV": 2.5, "stable_charges": [2, 1, 0], "further_charges_may_be_stable": true, "transition_levels": [{"charges": "+2/+1", "above_valence_band_eV": 1.08, "below_conduction_band_eV": 1.42}, {"charges": "+1/0", "above_valence_band_eV": 1.34, "below_conduction_band_eV": 1.16}], "capture_of_a_carrier": {"charge_before": 0, "captures": "hole", "zero_phonon_line_eV": 1.34, "relaxation_energy_eV": 0.43, "mean_phonon_energy_meV": 21, "huang_rhys_factor": 21.0, "classical_barrier_to_nonradiative_capture_eV": 0.48, "emission_peak_if_radiative_eV": 0.91, "emission_width_at_300_K_eV": 0.36}}}, "DD-RSH-CAM": {"method": {"name": "DD-RSH-CAM supercell at one k-point, with the atoms relaxed from where r²SCAN left them after a search in PBEsol, and corrected for its size, with r²SCAN's changes of energy in a larger supercell of 128 atoms", "program": "Our DFT code, after the semilocal runs in VASP 6.6.1, with our own scripts for the search, the relaxations and the size correction", "known_error": "As it's run here, against 16 measured levels of s and p elements on a site (13 in Si or Ge), this method was 0.10 eV off on average, or 10% of the gap (42% at worst), and mostly too high, where guessing mid-gap is 31% off. That passed our mark. It gave no value for 2 more. The tests of the method as it's run here weren't blind: the calculation, and our rules for which values count, were refined after results on those cases had been seen, though nothing was fitted to them."}, "values": {"host_band_gap_eV": 3.2, "stable_charges": [2, 1, 0], "further_charges_may_be_stable": true, "transition_levels": [{"charges": "+2/+1", "above_valence_band_eV": 1.53, "below_conduction_band_eV": 1.67}, {"charges": "+1/0", "above_valence_band_eV": 1.78, "below_conduction_band_eV": 1.42}]}}}, "formation_energy_from_the_elements_in_mid_gap": {"about": "The guest comes from its element at 0 K, and any atom that it replaces returns to its own, so no compound limits their chemical potentials. The Fermi level is in the middle of HSE06's gap, and each method has its own lowest charge there. The elements have r²SCAN's structures and magnetic orders in each method, but for weak moments and moves worth under 0.05 eV, and any change that r²SCAN found in a larger supercell is added in each. Unless it's noted otherwise, the r²SCAN and rev-vdW-DF2 values are VASP's, shifted by our DFT code's difference from it on single points in r²SCAN. The HSE06 value comes from the same code and supercells as its levels, with no dispersion forces. The rev-vdW-DF2 value comes from single points in VASP on r²SCAN's structures and spins, at each charge within 0.5 eV of the lowest in r²SCAN. HSE06's and rev-vdW-DF2's formation energies haven't been checked against measurements. The charge in mid-gap is +1 in r²SCAN, +1 in HSE06, 0 in rev-vdW-DF2.", "r²SCAN": {"program": "VASP, shifted towards our DFT code", "charge": 1, "energy_eV": 2.31}, "HSE06": {"program": "our DFT code", "charge": 1, "energy_eV": 2.4, "by_charge_with_fermi_level_at_valence_band_top_eV": {"+2": 0.07, "+1": 1.16, "0": 2.49}}, "rev-vdW-DF2": {"program": "VASP, shifted towards our DFT code", "charge": 0, "energy_eV": 1.88}, "agreement": {"on_the_sign": "they agree", "spread_eV": 0.52, "spread_as_percent_of_the_mean_size": 24}}, "explaining_quantities": {"about": "These are for the first supercell, and the charges that came out stable, except those whose energy is only an estimate. Each functional relaxes from the last one's structure, and stops once it's predicted to gain under 8 meV more (16 in r²SCAN, after its first step), so distances may be a few hundredths of an Å off its own minimum, or still the last one's. One k-point can split bonds that should be equal, by as much as 6% for a soft centre in a narrow gap, and so a splitting of that size doesn't show a real distortion. A guest's move off its site may be false too. Orbitals are Kohn–Sham ones at the supercell's one k-point, which misses the band edges, and count from that functional's own valence-band top with no correction for the cell's charge, so they aren't transition levels. The nearest atoms needn't all be bonded.", "host_band_edges_on_r²SCAN's_structure_with_the_mean_potentials_aligned": {"r²SCAN": {"valence_band_top_eV": 0.0, "conduction_band_bottom_eV": 1.95}, "HSE06": {"valence_band_top_eV": -0.34, "conduction_band_bottom_eV": 2.16}}, "host_static_permittivity_in_r²SCAN_principal_values": [9.2, 9.2, 9.2], "r²SCAN": {"moments_and_shares": "within VASP's atomic spheres", "nearest_atoms_of_the_replaced_atom_Å": {"Se": [2.47, 2.47, 2.47, 2.47]}, "by_charge": {"+2": {"nearest_atoms_Å": {"Se": [2.4, 2.4, 2.4, 2.41]}, "guest_off_its_site_Å": 0.01, "largest_move_of_a_host_atom_Å": 0.09, "the_cell's_moment_μB": 0, "highest_filled_orbital": {"eV": -0.23, "percent_on_the_guest": 0}, "lowest_empty_orbital": {"eV": 1.48, "percent_on_the_guest": 27}}, "+1": {"no_atom_moved_in_this_functional": true, "nearest_atoms_Å": {"Se": [2.56, 2.57, 2.57, 2.58]}, "guest_off_its_site_Å": 0.02, "largest_move_of_a_host_atom_Å": 0.11, "the_cell's_moment_μB": 1, "moment_on_the_guest_μB": 0.16, "highest_filled_orbital": {"eV": 0.77, "percent_on_the_guest": 24}, "lowest_empty_orbital": {"eV": 1.24, "percent_on_the_guest": 25}}, "0": {"no_atom_moved_in_this_functional": true, "nearest_atoms_Å": {"Se": [2.66, 2.68, 2.68, 2.68]}, "guest_off_its_site_Å": 0.18, "largest_move_of_a_host_atom_Å": 0.27, "the_cell's_moment_μB": 0, "highest_filled_orbital": {"eV": 0.92, "percent_on_the_guest": 22}, "lowest_empty_orbital": {"eV": 2.86, "percent_on_the_guest": 3}}}}, "HSE06": {"moments_and_shares": "Hirshfeld's and Voronoi's, in our DFT code", "nearest_atoms_of_the_replaced_atom_Å": {"Se": [2.47, 2.47, 2.47, 2.47]}, "by_charge": {"+2": {"nearest_atoms_Å": {"Se": [2.4, 2.41, 2.41, 2.41]}, "guest_off_its_site_Å": 0.01, "largest_move_of_a_host_atom_Å": 0.1, "the_cell's_moment_μB": 0, "highest_filled_orbital": {"eV": -0.26, "percent_on_the_guest": 0}, "lowest_empty_orbital": {"eV": 2.11, "percent_on_the_guest": 20}}, "+1": {"nearest_atoms_Å": {"Se": [2.52, 2.53, 2.53, 2.53]}, "guest_off_its_site_Å": 0.01, "largest_move_of_a_host_atom_Å": 0.07, "the_cell's_moment_μB": 1, "moment_on_the_guest_μB": 0.17, "highest_filled_orbital": {"eV": 1.13, "percent_on_the_guest": 19}, "lowest_empty_orbital": {"eV": 1.96, "percent_on_the_guest": 19}}, "0": {"no_atom_moved_in_this_functional": true, "nearest_atoms_Å": {"Se": [2.66, 2.68, 2.68, 2.68]}, "guest_off_its_site_Å": 0.18, "largest_move_of_a_host_atom_Å": 0.27, "the_cell's_moment_μB": 0, "highest_filled_orbital": {"eV": 1.05, "percent_on_the_guest": 17}, "lowest_empty_orbital": {"eV": 3.43, "percent_on_the_guest": 3}}}}, "DD-RSH-CAM": {"moments_and_shares": "Hirshfeld's and Voronoi's, in our DFT code", "nearest_atoms_of_the_replaced_atom_Å": {"Se": [2.47, 2.47, 2.47, 2.47]}, "by_charge": {"+2": {"nearest_atoms_Å": {"Se": [2.38, 2.38, 2.38, 2.38]}, "guest_off_its_site_Å": 0.0, "largest_move_of_a_host_atom_Å": 0.1, "the_cell's_moment_μB": 0, "highest_filled_orbital": {"eV": -0.27, "percent_on_the_guest": 0}, "lowest_empty_orbital": {"eV": 2.82, "percent_on_the_guest": 20}}, "+1": {"nearest_atoms_Å": {"Se": [2.52, 2.53, 2.53, 2.54]}, "guest_off_its_site_Å": 0.03, "largest_move_of_a_host_atom_Å": 0.08, "the_cell's_moment_μB": 1, "moment_on_the_guest_μB": 0.18, "highest_filled_orbital": {"eV": 1.31, "percent_on_the_guest": 20}, "lowest_empty_orbital": {"eV": 2.55, "percent_on_the_guest": 20}}, "0": {"nearest_atoms_Å": {"Se": [2.62, 2.66, 2.66, 2.66]}, "guest_off_its_site_Å": 0.16, "largest_move_of_a_host_atom_Å": 0.25, "the_cell's_moment_μB": 0, "highest_filled_orbital": {"eV": 1.33, "percent_on_the_guest": 19}, "lowest_empty_orbital": {"eV": 4.11, "percent_on_the_guest": 4}}}}}, "structure": {"host": {"relaxed_in": "r²SCAN", "relaxed_by": "our DFT code", "cell": {"a": 11.404}, "sites": [["Mg", "4a", 0, 0, 0], ["Zn", "4b", 0.5, 0.5, 0.5], ["Zn", "24g", 0.0001, 0.25, 0.25], ["Se", "16e", 0.128, 0.128, 0.128], ["Se", "16e", 0.6251, 0.6251, 0.6251]], "starting_structure": "an ordered model of a disordered alloy, made by putting other elements into a structure from the Materials Project or the Crystallography Open Database and relaxing it with the learned potential PET-OMat"}, "defect_in_r²SCAN": {"supercell_vectors_Å": [[0.0, 11.404, 0.0], [-11.404, 0.0, 0.0], [0.0, 0.0, 11.404]], "the_16_nearest_atoms_from_the_guest_by_charge_Å": {"+2": [["Se", -1.39, -1.38, 1.39], ["Se", -1.37, 1.4, -1.39], ["Se", 1.4, -1.37, -1.39], ["Se", 1.39, 1.4, 1.38], ["Zn", -0.07, -2.88, -2.89], ["Zn", -2.88, -0.07, -2.89], ["Zn", -2.89, -2.89, -0.07], ["Zn", 2.9, -2.88, 0.07], ["Zn", 0.08, -2.89, 2.9], ["Zn", -2.88, 2.9, 0.07], ["Zn", -2.89, 0.08, 2.89], ["Zn", 0.08, 2.9, -2.89], ["Zn", 2.9, -0.07, 2.89], ["Zn", -0.07, 2.9, 2.89], ["Zn", 2.9, 0.08, -2.89], ["Zn", 2.89, 2.9, -0.08]], "+1": [["Se", -1.48, -1.48, 1.48], ["Se", 1.47, -1.51, -1.47], ["Se", -1.51, 1.47, -1.47], ["Se", 1.47, 1.47, 1.51], ["Zn", 0.02, 2.87, -2.87], ["Zn", 2.87, 0.02, -2.88], ["Zn", 2.87, 2.87, -0.01], ["Zn", -0.05, -2.91, -2.88], ["Zn", -2.91, 2.88, 0.05], ["Zn", -0.05, 2.88, 2.91], ["Zn", 2.88, -2.91, 0.05], ["Zn", -2.91, -0.06, -2.89], ["Zn", 2.89, -0.05, 2.91], ["Zn", -2.9, 0.03, 2.9], ["Zn", 0.03, -2.9, 2.9], ["Zn", -2.9, -2.91, -0.03]], "0": [["Se", -1.54, -1.54, 1.54], ["Se", 1.45, 1.45, 1.72], ["Se", 1.45, -1.72, -1.45], ["Se", -1.73, 1.45, -1.45], ["Zn", -0.14, 2.77, -2.77], ["Zn", 2.77, 2.77, 0.13], ["Zn", 2.77, -0.13, -2.77], ["Zn", -0.12, 2.8, 3.02], ["Zn", -0.12, -3.02, -2.81], ["Zn", -3.02, 2.81, 0.12], ["Zn", 2.81, -3.02, 0.12], ["Zn", 2.81, -0.12, 3.02], ["Zn", -3.02, -0.12, -2.81], ["Zn", -2.95, -0.08, 2.95], ["Zn", -2.95, -2.95, 0.08], ["Zn", -0.08, -2.96, 2.95]]}}}, "notes": {"on all the methods": ["Charges from +2 to 0 were calculated, in a supercell of 64 atoms whose images lie 11.4 Å apart. There, at one mean-value k-point, away from Γ, VASP relaxed 33 defect structures with PBEsol, and then, with r²SCAN, the best at each charge that the defect held. A relaxation stops, often at its first step in the second functional, once it is predicted to gain under 4 meV more in the first or 8 meV in the second (16 after its first step), and that gain is counted. One that runs out of steps may have up to 50 meV left. The size correction (after Kumagai and Oba) uses a static permittivity of 9.2. Of the structures in PBEsol, 12 began from random distortions on the reported site, at charges of +2, +1 and 0. Where PBEsol left other forms near the best there, the lowest few were relaxed in r²SCAN too. That stage found no clearly lower state that is counted. Each of two sites of Zn had its own search through the charges. The numbers here are for the site Zn1, on which the defect costs least in r²SCAN, to within 0.05 eV, at a charge of 0.", "No run was made at a negative charge, since the search stops where PBEsol shows no level of the defect's own for more electrons, so such a state isn't ruled out.", "The levels on the other site are only for information, and are from r²SCAN's energies in the first supercell, counted from HSE06's valence-band top.", "Only the nearest neighbours are listed, so longer bonds may be left out.", "An element's sites are numbered in the order in which the structure lists them.", "Every value leaves out spin–orbit coupling, which in r²SCAN narrows the host's gap by 0.12 eV (6%).", "The host was relaxed with its symmetry kept. On a coarser k-mesh that both codes took, VASP's gap with the supercell's PAW files differs from our DFT code's in HSE06 by −0.019 eV (−0.7%), and in DD-RSH-CAM by −0.023 eV (−0.7%).", "DD-RSH-CAM's share of exact exchange comes from the electronic permittivity in r²SCAN, and wasn't made self-consistent. Fitted to the screening in the random-phase approximation on r²SCAN's bands, its inverse range is 1.22 Å⁻¹.", "The search can still miss a lower structure. In 91 settled defects of a random sample, twelve further random starting structures at each charge that they held lowered the least energy at some Fermi level by over 0.1 eV in 11, in r²SCAN's first supercell. The median of those falls was 0.4 eV (17% of the gap), and the largest 1.9 eV. Counting unstable charges too, 27 of 424 states fell by over 0.1 eV. This record's values include no such further random structures.", "To scale any error here, 0.1 eV is 4% of this crystal's gap in HSE06. The tests and other runs of ours that the methods' notes cite mostly used earlier builds of the programs."], "on r²SCAN": ["Aligned by the mean electrostatic potential, HSE06's valence-band top lies 0.34 eV below r²SCAN's, and its conduction-band bottom 0.20 eV above r²SCAN's, whose gap is 1.95 eV with the supercell's settings. Unless it is said below, a deep level stays put while those edges move, so its depth changes by that edge's shift.", "With r²SCAN, VASP also relaxed the states that are stable or nearly so in a larger supercell, of 128 atoms whose images lie 16.1 Å apart, and corrected them likewise. That changed their energies by +0.09 eV at +2, +0.02 eV at +1 and +0.04 eV at 0. The results include those changes, while the structures and the relaxation that follows a capture are the first cell's. Any other charge takes the change of the nearest one that was repeated. Counting from the valence-band top, the first cell alone gave (+2/+1) at 1.01 eV; (+1/0) at 1.27 eV.", "At a charge of +2, it has 4 Se at 2.40 Å, where Zn had 4 Se at 2.47 Å. At a charge of +1, with one unpaired electron and 86% of the atoms' spin on one Ge and four Se, it has 4 Se at 2.57 Å, where Zn had 4 Se at 2.47 Å. At a charge of 0, it has 4 Se at 2.68 Å, where Zn had 4 Se at 2.47 Å.", "These energies put the crystal 8 meV per atom above its competing phases of other formulas, which is within the functional's error, so it is taken as level with them, which narrows the chemical potentials' range or fixes them.", "At a charge of 0 the defect can capture a hole from the valence-band top, which frees 1.29 eV. The atoms then move, by 3.3 amu^½ Å in mass-weighted distance, and give 0.36 eV to phonons, so the emission peaks at 0.93 eV. Of that relaxation, 0.07 eV is the correction for the cell's size, mostly for the ions' polarisation beyond it. The motion and its forces are only those within the cell. By the forces that set off that motion, the phonons' mean energy is 21 meV, and so the Huang–Rhys factor is 18. That makes the band 0.20 eV wide at half its height in the cold, and 0.33 eV at 300 K. The two states' parabolas cross 0.59 eV up, which is the classical barrier to capture without light. Any error in HSE06's gap passes into these energies. Stiff modes rule the phonons' mean energy, so the Huang–Rhys factor is a lower bound. In our tests of an earlier version of this method in GaN, emission peaks were 0.15 to 0.9 eV too low, or 4 to 26% of its gap.", "With the Fermi level less than 0.53 eV above the valence-band top its energy is below zero, so it would form until it had pushed the Fermi level back.", "HSE06 often makes so wide a gap too narrow, by a few tenths of an eV or, in the widest, by over 2 eV, so levels may lie further from one edge or both than is given, and one just inside the true gap may be missed. The edges' error also passes into the formation energies of charged states, and of those with a shallow or localised carrier.", "The chemical potentials rest on energies at 0 K in r²SCAN, by our DFT code, of the elements, the host and any competing phases, each relaxed within its symmetry and searched for lower magnetic states in small cells. Those phases were picked from lists of known and predicted crystals by earlier calculations and learned potentials' estimates, so one may have been missed. Unmeasured cells that seem to be only the host with a little of the guest weren't counted."], "on HSE06": ["Our DFT code then relaxed the perfect cell and three of the defect's structures in HSE06, on the same lattice. The perfect cell's atoms hardly moved. The valence-band top and the gap of 2.50 eV are HSE06's by our DFT code for the crystal's own cell, whose atoms were relaxed likewise, but on a k-mesh and with its symmetry kept. That hardly changed the gap.", "At each structure's end our DFT code searched for a lower electronic state, with the net spin free. The atoms were held in that search, so it can miss a state that is lower only once they have moved. For the states that count it found none more than 0.03 eV lower.", "With r²SCAN, VASP also relaxed the states that are stable or nearly so in a larger supercell, of 128 atoms whose images lie 16.1 Å apart, and corrected them likewise. That changed their energies by +0.09 eV at +2, +0.02 eV at +1 and +0.04 eV at 0. HSE06 wasn't run in that cell, and its energies at those charges are given the same changes. Any other charge takes the change of the nearest one that was repeated.", "As the Fermi level rises through the gap, the defect's charge goes from +2 to +1, then 0. (+2/+1) lies 1.08 eV above the valence-band top and 1.42 eV below the conduction-band bottom. (+1/0) lies 1.34 eV above the valence-band top and 1.16 eV below the conduction-band bottom. No negative state was found to be stable in the gap.", "Counting from the valence-band top, the study from r²SCAN's energies, in the same gap, has (+2/+1) at 0.95 eV; (+1/0) at 1.29 eV.", "At a charge of +2, it has 4 Se at 2.41 Å, where Zn had 4 Se at 2.47 Å. At a charge of +1, with one unpaired electron and 78% of the atoms' spin on one Ge and four Se, it has 4 Se at 2.53 Å, where Zn had 4 Se at 2.47 Å. At a charge of 0, it has 4 Se at 2.68 Å, where Zn had 4 Se at 2.47 Å.", "The defect's own relaxation in HSE06 gained 0.01 eV at +2, 0.01 eV at +1 and 0.00 eV at 0.", "At a charge of 0 the defect can capture a hole from the valence-band top, which frees 1.34 eV. The atoms then move, by 3.8 amu^½ Å in mass-weighted distance, and give 0.43 eV to phonons, so the emission peaks at 0.91 eV. Of that relaxation, 0.08 eV is the correction for the cell's size, mostly for the ions' polarisation beyond it. The motion and its forces are only those within the cell. By the forces that set off that motion, the phonons' mean energy is 21 meV, and so the Huang–Rhys factor is 21. That makes the band 0.22 eV wide at half its height in the cold, and 0.36 eV at 300 K. The two states' parabolas cross 0.48 eV up, which is the classical barrier to capture without light. Any error in HSE06's gap passes into these energies. Stiff modes rule the phonons' mean energy, so the Huang–Rhys factor is a lower bound. This hybrid's light, as it's calculated here, wasn't checked against measurement.", "HSE06 often makes so wide a gap too narrow, by a few tenths of an eV or, in the widest, by over 2 eV, so levels may lie further from one edge or both than is given, and one just inside the true gap may be missed."], "on DD-RSH-CAM": ["Our DFT code then relaxed the perfect cell and three of the defect's structures in DD-RSH-CAM, on the same lattice. The perfect cell's atoms moved by up to 0.01 Å, which gained 0.02 eV, and the defect's structures were given the same moves beforehand. The valence-band top and the gap of 3.20 eV are DD-RSH-CAM's by our DFT code for the crystal's own cell, whose atoms were relaxed likewise, but on a k-mesh and with its symmetry kept. That hardly changed the gap. DD-RSH-CAM's share of exact exchange falls from 100% at short range to 16% at long range, which is the inverse of the crystal's electronic permittivity, and is half way between at 0.4 Å.", "At each structure's end our DFT code searched for a lower electronic state, with the net spin free. The atoms were held in that search, so it can miss a state that is lower only once they have moved. For the states that count it found none more than 0.03 eV lower.", "With r²SCAN, VASP also relaxed the states that are stable or nearly so in a larger supercell, of 128 atoms whose images lie 16.1 Å apart, and corrected them likewise. That changed their energies by +0.09 eV at +2, +0.02 eV at +1 and +0.04 eV at 0. DD-RSH-CAM wasn't run in that cell, and its energies at those charges are given the same changes. Any other charge takes the change of the nearest one that was repeated.", "No negative state was found to be stable in the gap.", "Counting from the valence-band top, the study from r²SCAN's energies, in HSE06's gap of 2.5 eV, has (+2/+1) at 0.95 eV; (+1/0) at 1.29 eV. That puts (+2/+1) 1.55 eV and (+1/0) 1.21 eV below HSE06's conduction-band bottom.", "At a charge of +2, it has 4 Se at 2.38 Å, where Zn had 4 Se at 2.47 Å. At a charge of +1, with one unpaired electron and 79% of the atoms' spin on one Ge and four Se, it has 4 Se at 2.53 Å, where Zn had 4 Se at 2.47 Å. At a charge of 0, it has 4 Se at 2.62 to 2.66 Å, where Zn had 4 Se at 2.47 Å.", "The defect's own relaxation in DD-RSH-CAM gained 0.01 eV at +2, 0.03 eV at +1 and 0.01 eV at 0.", "Of that relaxation, 0.09 eV is the correction for the cell's size, mostly for the ions' polarisation beyond it. The motion and its forces are only those within the cell. By the forces that set off that motion, the phonons' mean energy is 24 meV, and so the Huang–Rhys factor is 26. That makes the band 0.29 eV wide at half its height in the cold, and 0.44 eV at 300 K. The two states' parabolas cross 0.41 eV up, which is the classical barrier to capture without light. Any error in DD-RSH-CAM's gap passes into these energies. Stiff modes rule the phonons' mean energy, so the Huang–Rhys factor is a lower bound. This hybrid's light, as it's calculated here, wasn't checked against measurement."]}, "run_times": ["HSE06 single point, with a search for lower states, in our DFT code, 2 runs (64 atoms): 220 to 235 s each on 8 vCPUs (AMD EPYC).", "HSE06 relaxation, with a search for lower states, in our DFT code, 4 runs (64 atoms): 91 to 1,160 s each on 8 vCPUs (AMD EPYC, Intel Xeon).", "HSE06 band edges of the host in our DFT code (16 atoms): 20 s on 16 vCPUs (AMD EPYC).", "HSE06 relaxation of the host's own cell in our DFT code (16 atoms): 105 s on 8 vCPUs (Intel Xeon).", "HSE06 band edges of the host in our DFT code (16 atoms): 64 s on 8 vCPUs (AMD EPYC).", "DD-RSH-CAM single point, with a search for lower states, in our DFT code, 2 runs (64 atoms): 280 to 411 s each on 8 vCPUs (AMD EPYC).", "DD-RSH-CAM relaxation, with a search for lower states, in our DFT code, 4 runs (64 atoms): 210 to 2,419 s each on 8 vCPUs (AMD EPYC, Intel Xeon).", "DD-RSH-CAM band edges of the host in our DFT code (16 atoms): 48 s on 16 vCPUs (AMD EPYC).", "DD-RSH-CAM relaxation of the host's own cell in our DFT code (16 atoms): 224 s on 8 vCPUs (Intel Xeon).", "DD-RSH-CAM band edges of the host in our DFT code (16 atoms): 260 s on 8 vCPUs (Intel Xeon).", "HSE06 single point of a reference in our DFT code, 2 runs (2 atoms): 15 to 16 s each on 8 vCPUs (AMD EPYC).", "r²SCAN single point, with a search for lower states, in our DFT code, 4 runs (64 atoms): 54 to 181 s each on 8 vCPUs (AMD EPYC, Intel Xeon).", "r²SCAN single point of a reference in our DFT code, 2 runs (2 atoms): 3 to 4 s each on 8 vCPUs (AMD EPYC).", "G₀W₀ of the host in our DFT code (16 atoms): 23 s on 16 vCPUs (AMD EPYC).", "G₀W₀ of a doped supercell in our DFT code, 2 runs (64 atoms): 88 to 89 s each on 16 vCPUs (AMD EPYC)."]}